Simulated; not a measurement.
{"series": "Ions by the loss of X from AlI2X, in the gas", "what_changes": "the ligand X", "about": "These values are gathered from the members' own records, and the series may have further members that aren't given here. A pair of members is compared in the methods that have both. The methods disagree on it if two put it in opposite orders, each by more than any stated margin, and it's otherwise too close to tell if one is within that margin. Signs are counted likewise. A percentage is null where the mean size is within the margin. Agreement between methods doesn't show that they're right.", "quantities": [{"quantity": "the threshold at 0 K of dissociative attachment, with the electron on what is lost, in eV", "methods_and_checks": ["A threshold is the least energy that an electron has to bring for the parts at rest, with no barrier or resonance calculated, and a negative one means that the step gives out energy. Single points in PySCF, in a triple-zeta basis with diffuse functions (quadruple zeta for CCSD(T)), on ωB97X-D3(BJ) structures, with a shared spin–orbit shift and, unless the value is vertical, zero-point energy. A member may never have been made. Each ion has the lowest form that any start reached. Other isomers weren't searched for, and may lie lower. Thresholds of attachment aren't checked against measurements."], "members": [{"member": "e⁻ + AlHI2 → AlI2 + H⁻ (X = H)", "ωB97M-V": 2.67, "PBE0-D3(BJ)": 2.59, "r²SCAN-D4": 2.53, "B2GP-PLYP-D3(BJ)": 2.76, "CCSD(T)": 2.69}, {"member": "e⁻ + AlMeI2 → AlI2 + CH3⁻ (X = Me)", "ωB97M-V": 3.44, "PBE0-D3(BJ)": 3.34, "r²SCAN-D4": 3.25, "B2GP-PLYP-D3(BJ)": 3.36, "CCSD(T)": 3.36}, {"member": "e⁻ + AlFI2 → AlI2 + F⁻ (X = F)", "ωB97M-V": 3.13, "PBE0-D3(BJ)": 2.95, "r²SCAN-D4": 3.02, "B2GP-PLYP-D3(BJ)": 3.03, "CCSD(T)": 3.17}, {"member": "e⁻ + AlBrI2 → AlI2 + Br⁻ (X = Br)", "ωB97M-V": 0.87, "PBE0-D3(BJ)": 0.76, "r²SCAN-D4": 0.73, "B2GP-PLYP-D3(BJ)": 0.83, "CCSD(T)": 0.86}, {"member": "e⁻ + AlI3 → AlI2 + I⁻ (X = I)", "ωB97M-V": 0.38, "PBE0-D3(BJ)": 0.31, "r²SCAN-D4": 0.24, "B2GP-PLYP-D3(BJ)": 0.4, "CCSD(T)": 0.37}], "agreement": {"margin": 0.05, "all methods": {"on_each_member's_sign": {"agree": 5, "disagree": 0}, "on_each_pair's_order": {"agree": 10, "disagree": 0}}, "PBE0-D3(BJ) against ωB97M-V": {"on_each_member's_sign": {"agree": 5, "disagree": 0}, "on_each_pair's_order": {"agree": 10, "disagree": 0}, "mean_difference": -0.108, "mean_absolute_difference_as_percent_of_the_mean_size": 5.1, "mean_absolute_difference_in_changes_between_members_as_percent_of_their_mean_size": 3.0}, "r²SCAN-D4 against ωB97M-V": {"on_each_member's_sign": {"agree": 5, "disagree": 0}, "on_each_pair's_order": {"agree": 10, "disagree": 0}, "mean_difference": -0.144, "mean_absolute_difference_as_percent_of_the_mean_size": 6.9, "mean_absolute_difference_in_changes_between_members_as_percent_of_their_mean_size": 1.9}, "B2GP-PLYP-D3(BJ) against ωB97M-V": {"on_each_member's_sign": {"agree": 5, "disagree": 0}, "on_each_pair's_order": {"agree": 10, "disagree": 0}, "mean_difference": -0.022, "mean_absolute_difference_as_percent_of_the_mean_size": 3.1, "mean_absolute_difference_in_changes_between_members_as_percent_of_their_mean_size": 5.7}, "CCSD(T) against ωB97M-V": {"on_each_member's_sign": {"agree": 5, "disagree": 0}, "on_each_pair's_order": {"agree": 10, "disagree": 0}, "mean_difference": -0.008, "mean_absolute_difference_as_percent_of_the_mean_size": 1.5, "mean_absolute_difference_in_changes_between_members_as_percent_of_their_mean_size": 3.2}}}, {"quantity": "the threshold at 0 K of dissociative ionisation, in eV", "methods_and_checks": ["A threshold is the least energy that an electron has to bring for the parts at rest, with no barrier or resonance calculated, and a negative one means that the step gives out energy. Single points in PySCF, in a triple-zeta basis with diffuse functions (quadruple zeta for CCSD(T)), on ωB97X-D3(BJ) structures, with a shared spin–orbit shift and, unless the value is vertical, zero-point energy. A member may never have been made. Each ion has the lowest form that any start reached. Other isomers weren't searched for, and may lie lower. The check that follows covers only the members that are marked as within it. On 16 measured thresholds of dissociative ionisation (of halomethanes, three hydrides and three carbonyls), ωB97M-V is off by a mean of 0.25 eV (2.1%), which passes the limit of 3% that was set beforehand, as do its trends."], "members": [{"member": "e⁻ + AlHI2 → AlI2⁺ + H + 2 e⁻ (X = H)", "ωB97M-V": 10.58, "PBE0-D3(BJ)": 10.45, "r²SCAN-D4": 10.51, "B2GP-PLYP-D3(BJ)": 10.39, "CCSD(T)": 10.56}, {"member": "e⁻ + AlMeI2 → AlI2⁺ + CH3 + 2 e⁻ (X = Me)", "ωB97M-V": 10.64, "PBE0-D3(BJ)": 10.54, "r²SCAN-D4": 10.42, "B2GP-PLYP-D3(BJ)": 10.43, "CCSD(T)": 10.56}, {"member": "e⁻ + AlFI2 → AlI2⁺ + F + 2 e⁻ (X = F)", "ωB97M-V": 13.61, "PBE0-D3(BJ)": 13.44, "r²SCAN-D4": 13.61, "B2GP-PLYP-D3(BJ)": 13.5, "CCSD(T)": 13.66}, {"member": "e⁻ + AlBrI2 → AlI2⁺ + Br + 2 e⁻ (X = Br)", "ωB97M-V": 11.24, "PBE0-D3(BJ)": 11.3, "r²SCAN-D4": 11.35, "B2GP-PLYP-D3(BJ)": 11.19, "CCSD(T)": 11.27}, {"member": "e⁻ + AlI3 → AlI2⁺ + I + 2 e⁻ (X = I)", "ωB97M-V": 10.45, "PBE0-D3(BJ)": 10.56, "r²SCAN-D4": 10.54, "B2GP-PLYP-D3(BJ)": 10.44, "CCSD(T)": 10.46}], "agreement": {"margin": 0.05, "all methods": {"on_each_member's_sign": {"agree": 5, "disagree": 0}, "on_each_pair's_order": {"agree": 7, "disagree": 3}}, "PBE0-D3(BJ) against ωB97M-V": {"on_each_member's_sign": {"agree": 5, "disagree": 0}, "on_each_pair's_order": {"agree": 8, "disagree": 1, "too_close_to_tell": 1}, "mean_difference": -0.046, "mean_absolute_difference_as_percent_of_the_mean_size": 1.0, "mean_absolute_difference_in_changes_between_members_as_percent_of_their_mean_size": 10.7}, "r²SCAN-D4 against ωB97M-V": {"on_each_member's_sign": {"agree": 5, "disagree": 0}, "on_each_pair's_order": {"agree": 7, "disagree": 2, "too_close_to_tell": 1}, "mean_difference": -0.018, "mean_absolute_difference_as_percent_of_the_mean_size": 0.9, "mean_absolute_difference_in_changes_between_members_as_percent_of_their_mean_size": 11.7}, "B2GP-PLYP-D3(BJ) against ωB97M-V": {"on_each_member's_sign": {"agree": 5, "disagree": 0}, "on_each_pair's_order": {"agree": 7, "disagree": 0, "too_close_to_tell": 3}, "mean_difference": -0.114, "mean_absolute_difference_as_percent_of_the_mean_size": 1.0, "mean_absolute_difference_in_changes_between_members_as_percent_of_their_mean_size": 7.7}, "CCSD(T) against ωB97M-V": {"on_each_member's_sign": {"agree": 5, "disagree": 0}, "on_each_pair's_order": {"agree": 9, "disagree": 0, "too_close_to_tell": 1}, "mean_difference": -0.002, "mean_absolute_difference_as_percent_of_the_mean_size": 0.3, "mean_absolute_difference_in_changes_between_members_as_percent_of_their_mean_size": 4.4}}}, {"quantity": "the threshold at 0 K of dissociative attachment, with the electron on what remains, in eV", "methods_and_checks": ["A threshold is the least energy that an electron has to bring for the parts at rest, with no barrier or resonance calculated, and a negative one means that the step gives out energy. Single points in PySCF, in a triple-zeta basis with diffuse functions (quadruple zeta for CCSD(T)), on ωB97X-D3(BJ) structures, with a shared spin–orbit shift and, unless the value is vertical, zero-point energy. A member may never have been made. Each ion has the lowest form that any start reached. Other isomers weren't searched for, and may lie lower. Thresholds of attachment aren't checked against measurements."], "members": [{"member": "e⁻ + AlHI2 → AlI2⁻ + H (X = H)", "ωB97M-V": 0.67, "PBE0-D3(BJ)": 0.64, "r²SCAN-D4": 0.8, "B2GP-PLYP-D3(BJ)": 0.73, "CCSD(T)": 0.76}, {"member": "e⁻ + AlMeI2 → AlI2⁻ + CH3 (X = Me)", "ωB97M-V": 0.73, "PBE0-D3(BJ)": 0.73, "r²SCAN-D4": 0.71, "B2GP-PLYP-D3(BJ)": 0.77, "CCSD(T)": 0.76}, {"member": "e⁻ + AlFI2 → AlI2⁻ + F (X = F)", "ωB97M-V": 3.7, "PBE0-D3(BJ)": 3.63, "r²SCAN-D4": 3.9, "B2GP-PLYP-D3(BJ)": 3.84, "CCSD(T)": 3.86}, {"member": "e⁻ + AlBrI2 → AlI2⁻ + Br (X = Br)", "ωB97M-V": 1.34, "PBE0-D3(BJ)": 1.48, "r²SCAN-D4": 1.65, "B2GP-PLYP-D3(BJ)": 1.52, "CCSD(T)": 1.46}, {"member": "e⁻ + AlI3 → AlI2⁻ + I (X = I)", "ωB97M-V": 0.54, "PBE0-D3(BJ)": 0.74, "r²SCAN-D4": 0.84, "B2GP-PLYP-D3(BJ)": 0.77, "CCSD(T)": 0.65}], "agreement": {"margin": 0.05, "all methods": {"on_each_member's_sign": {"agree": 5, "disagree": 0}, "on_each_pair's_order": {"agree": 7, "disagree": 3}}, "PBE0-D3(BJ) against ωB97M-V": {"on_each_member's_sign": {"agree": 5, "disagree": 0}, "on_each_pair's_order": {"agree": 8, "disagree": 1, "too_close_to_tell": 1}, "mean_difference": 0.048, "mean_absolute_difference_as_percent_of_the_mean_size": 6.3, "mean_absolute_difference_in_changes_between_members_as_percent_of_their_mean_size": 10.2}, "r²SCAN-D4 against ωB97M-V": {"on_each_member's_sign": {"agree": 5, "disagree": 0}, "on_each_pair's_order": {"agree": 7, "disagree": 2, "too_close_to_tell": 1}, "mean_difference": 0.184, "mean_absolute_difference_as_percent_of_the_mean_size": 13.8, "mean_absolute_difference_in_changes_between_members_as_percent_of_their_mean_size": 11.9}, "B2GP-PLYP-D3(BJ) against ωB97M-V": {"on_each_member's_sign": {"agree": 5, "disagree": 0}, "on_each_pair's_order": {"agree": 7, "disagree": 0, "too_close_to_tell": 3}, "mean_difference": 0.13, "mean_absolute_difference_as_percent_of_the_mean_size": 9.3, "mean_absolute_difference_in_changes_between_members_as_percent_of_their_mean_size": 7.2}, "CCSD(T) against ωB97M-V": {"on_each_member's_sign": {"agree": 5, "disagree": 0}, "on_each_pair's_order": {"agree": 9, "disagree": 0, "too_close_to_tell": 1}, "mean_difference": 0.102, "mean_absolute_difference_as_percent_of_the_mean_size": 7.3, "mean_absolute_difference_in_changes_between_members_as_percent_of_their_mean_size": 4.1}}}]}